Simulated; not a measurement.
{"formula": "Eu2Si", "space_group": "Pnma", "property": "electric field gradients and quadrupole couplings", "method": {"name": "r²SCAN", "program": "dft", "known_error": "In our tests on 74 crystals, none a known magnet or with a U, 83 quadrupole couplings lay typically 10% from the measured ones, but small ones can be far off, and in four salts with nearly degenerate d orbitals Fe's Mössbauer splittings were mostly 1.6 to 3 times too large."}, "notes": ["The gradients are for atoms at rest. Vzz is the tensor's principal value of largest size. A coupling is the size of eQVzz/h, for the isotope's tabulated quadrupole moment Q (Stone, IAEA, INDC(NDS)-0833, 2021). A site's number counts its element's sites in the structure's order.", "Spin–orbit coupling is left out, which can move the gradients at and beside Eu. In our tests it moved some heavy elements' by next to nothing, and Bi's in Bi₂Se₃ by over half.", "We haven't compared a gradient at Eu with measurement, so the known error doesn't cover it.", "The gradients are those of the magnetic state, whose order, uneven filling of the orbitals or slight distortion can give a site a gradient or an asymmetry that the structure's symmetry forbids. Where it makes a site's atoms differ, the largest is given. An NQR line leaves out the hyperfine field of that order, which would split it.", "The remaining notes are on the crystal's structure and ground state.", "r²SCAN puts Eu's filled 4f levels too high, which narrows the gap of a compound of divalent Eu or closes it, and its volume can be 5% too small.", "r²SCAN can choose the wrong magnetic order in a metal."], "caution": "Some of these results are doubtful; see the notes after them.", "values": {"sites": {"Eu1": {"Vzz_1e21_V_per_m2": 6.07, "asymmetry": 0.24, "Vzz_axis": "towards a neighbouring Si", "isotope": "151Eu", "quadrupole_coupling_size_MHz": 132, "highest_NQR_line_MHz": 39.3}, "Eu2": {"Vzz_1e21_V_per_m2": 7.5, "asymmetry": 0.59, "Vzz_axis": "at 69° to its shortest bond (to Si)", "isotope": "151Eu", "quadrupole_coupling_size_MHz": 164, "highest_NQR_line_MHz": 46.4}, "Si": {"Vzz_1e21_V_per_m2": 0.64, "asymmetry": 0.2}}}, "structure": {"cell": {"a": 7.607, "b": 4.901, "c": 9.397}, "sites": [["Eu", "4c", 0.0256, 0.25, 0.1798], ["Eu", "4c", 0.1538, 0.25, 0.5759], ["Si", "4c", 0.246, 0.25, 0.8917]], "relaxed_in": "r²SCAN", "starting_structure": "a measured one from the Crystallography Open Database"}, "ground_state": {"method": "r²SCAN", "program": "dft", "energy_above_hull_meV_per_atom": 0, "magnetic_order": "ferromagnetic"}, "notes_on_the_results": {"notes": ["At Si, a coarser mesh of k-points may change the gradient by up to a quarter, or by 0.04 × 10²¹ V/m² where it is small.", "The remaining notes are on the crystal's structure and ground state.", "Its volume ends 5% smaller than in the measured structure from which it began, which is beyond the usual error."]}, "run_times": {"this_property": ["r²SCAN single point with electric field gradients, 2 runs (12 atoms, spin-polarised): 87 s (240 k-points) and 1.9 min (540 k-points) on 16 vCPUs (AMD EPYC)."]}}